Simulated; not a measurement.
{"formula": "AgScW2O8", "space_group": "P1", "property": "Bader charges", "method": {"name": "r²SCAN, with Bader's analysis of the density", "program": "our DFT code", "known_error": "In our tests on over 100 crystals, our DFT code's and VASP's mean charges of an element differed by 0.01 e in the median, and by about 0.3 e at most, in perchlorates, where our DFT code's match a calculation with all the electrons."}, "notes": ["Sites are numbered by element in the order of the structure's list, and are given only where an element's atoms differ by 0.05 e or more.", "A Bader charge is not an oxidation state: in a salt it's usually smaller, and in an alloy it also counts how the atoms share the space.", "Our own script averages the atoms' charges, and gives any maximum of the density on a bond between two like atoms of a non-metal or metalloid to those atoms.", "The values leave out spin–orbit coupling.", "The remaining notes are on the crystal's structure and ground state.", "r²SCAN puts Cu's and Ag's filled d levels too high, so such a compound's gap is typically 0.8 to 1.5 eV too narrow, and can close."], "caution": "The crystal's structure or ground state is in some doubt; see the notes after the results.", "structure": {"cell": {"a": 4.974, "b": 6.097, "c": 6.196, "alpha": 117.65, "beta": 110.13, "gamma": 90.78}, "sites": [["Ag", "1a", 0, 0, 0], ["Sc", "1a", 0.3956, 0.4516, 0.941], ["W", "1a", 0.2137, 0.7406, 0.4621], ["W", "1a", 0.7061, 0.3804, 0.4571], ["O", "1a", 0.1181, 0.5449, 0.6514], ["O", "1a", 0.1914, 0.0538, 0.6777], ["O", "1a", 0.2454, 0.7603, 0.1914], ["O", "1a", 0.3244, 0.364, 0.2211], ["O", "1a", 0.5919, 0.7532, 0.6493], ["O", "1a", 0.6489, 0.3559, 0.7162], ["O", "1a", 0.7247, 0.0742, 0.2506], ["O", "1a", 0.8055, 0.5533, 0.2579]], "relaxed_in": "r²SCAN", "starting_structure": "a calculated one from the Alexandria database"}, "values": {"mean_charges_e": {"Ag": 0.78, "Sc": 2.18, "W": 3.06, "O": -1.13}, "charges_of_unlike_sites_e": {"O1": -1.24, "O2": -1.1, "O3": -1.09, "O4": -1.21, "O5": -1.12, "O6": -1.11, "O7": -0.97, "O8": -1.24}, "mean_basin_volumes_Å3": {"Ag": 17.9, "Sc": 9.2, "W": 9.2, "O": 13.4}}, "ground_state": {"method": "r²SCAN", "program": "our DFT code", "energy_above_hull_meV_per_atom": 50, "magnetic_order": "none"}, "notes_on_the_results": {"notes": ["The remaining notes are on the crystal's structure and ground state.", "The crystal lies 50 meV per atom above another structure of this formula, one built by analogy with a form of LiScW₂O₈, in space group C2/c."]}, "run_times": {"this_property": ["Our DFT code, r²SCAN single point with Bader charges (12 atoms, 252 k-points): 15 s on 16 vCPUs (AMD EPYC)."]}}